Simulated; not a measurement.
{"formula": "BaPtF", "space_group": "R-3m", "property": "electric field gradients and quadrupole couplings", "method": {"name": "r²SCAN", "program": "dft", "known_error": "In our tests on 74 crystals, 83 quadrupole couplings of various elements lay typically 10% from the measured ones, and within 25% four times in five, though small ones can be far off."}, "notes": ["The gradients are for atoms at rest. Vzz is the tensor's principal value of largest size. A coupling is the size of eQVzz/h, for the isotope's tabulated quadrupole moment Q (Stone, IAEA, INDC(NDS)-0833, 2021).", "Spin–orbit coupling is left out, which can move the gradients at and beside Pt. In our tests it moved some heavy elements' by next to nothing, and Bi's in Bi₂Se₃ by over half."], "caution": "The crystal's structure or ground state is in some doubt; see the notes after the results.", "values": {"sites": {"Ba": {"Vzz_1e21_V_per_m2": -10.4, "asymmetry": 0.0, "Vzz_axis": "along c (towards a neighbouring F)", "isotope": "137Ba", "quadrupole_coupling_size_MHz": 59.5, "highest_NQR_line_MHz": 29.8}, "Pt": {"Vzz_1e21_V_per_m2": null}, "F": {"Vzz_1e21_V_per_m2": -1.02, "asymmetry": 0.0}}}, "structure": {"cell": {"a": 4.382, "c": 25.036}, "sites": [["Ba", "6c", 0, 0, 0.0934], ["Pt", "6c", 0, 0, 0.3346], ["F", "6c", 0, 0, 0.2007]], "relaxed_in": "r²SCAN", "starting_structure": "a calculated one from the Alexandria database"}, "ground_state": {"method": "r²SCAN", "program": "dft", "energy_above_hull_meV_per_atom": 66, "magnetic_order": "none"}, "notes_on_the_results": {"notes": ["In 10²¹ V/m², Vzz comes out as +8.65 (asymmetry 0.00) at Pt. That isn't given as a value, since it's what is left of large parts that cancel, on which our codes have disagreed.", "The remaining notes are on the crystal's structure and ground state.", "In our tests on compounds of Rh, Ir, Pd, Pt or Au with oxygen or a halogen, so narrow a gap in r²SCAN was typically 45 to 65% narrower than HSE06's, which may itself be too wide."]}, "run_times": {"this_property": ["r²SCAN single point with electric field gradients (6 atoms, 338 k-points): 7 s on 4 vCPUs (AMD EPYC)."]}}